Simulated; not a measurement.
{"formula": "BaSrNb4O12", "space_group": "P4/mmm", "property": "effective masses", "method": {"name": "r²SCAN without spin–orbit coupling or phonons, as the bare bands' conductivity masses, averaged over each edge's carriers at 300 K", "program": "The DFT code and BoltzTraP2 26.3.1", "known_error": "In our tests against HSE06 with spin–orbit coupling, r²SCAN's mean masses were 8% off for the electrons of 12 semiconductors and 13% off for the holes of nine, which were mostly too light."}, "notes": ["A carrier's mass is the harmonic mean over directions.", "The distance to the next band is the least at one k-point, among the states within 0.1 eV of the edge.", "The calculated cell is nearly 4 copies of a smaller one. That folds the bands, so the next band can be the same one, brought from another wavevector.", "The remaining notes are on the crystal's structure and ground state.", "The gap in r²SCAN is typically 20 to 30% too narrow, by our tests."], "values": {"electron_mass_mₑ": 0.45, "electron_masses_by_direction_mₑ": {"in the ab plane": 0.45, "along c": 0.46}, "electron_density_of_states_mass_mₑ": 1.7, "effective_density_of_conduction_states_at_300_K_per_cm3": 5.7e+19, "distance_to_the_next_conduction_band_eV": 0.0, "hole_mass_mₑ": 2.2, "hole_masses_by_direction_mₑ": {"in the ab plane": 2.2, "along c": 2.3}, "hole_density_of_states_mass_mₑ": 8.6, "effective_density_of_valence_states_at_300_K_per_cm3": 6.3e+20, "distance_to_the_next_valence_band_eV": 0.0}, "structure": {"cell": {"a": 5.622, "c": 7.949}, "sites": [["Ba", "1a", 0, 0, 0], ["Sr", "1d", 0.5, 0.5, 0.5], ["Nb", "4i", 0, 0.5, 0.252], ["O", "2e", 0, 0.5, 0.5], ["O", "2f", 0, 0.5, 0], ["O", "8r", 0.2518, 0.2518, 0.2546]], "relaxed_in": "r²SCAN", "starting_structure": "a calculated one from the Materials Project"}, "ground_state": {"method": "r²SCAN", "program": "dft", "energy_above_hull_meV_per_atom": 86, "magnetic_order": "none"}, "notes_on_the_results": {"notes": ["Three bands meet at the conduction bottom, to within 5 meV.", "Three bands meet at the valence top, to within 5 meV."]}, "run_times": {"this_property": ["r²SCAN single point with band energies, 2 runs (18 atoms, 36 k-points): 8 s (bands at 1 k-point) and 13 s (bands at 32 k-points) on 4 vCPUs (AMD EPYC).", "r²SCAN single point with band energies, 5 runs (18 atoms, 36 k-points): from 9 s (bands at 161 k-points) to 19 s (bands at 320 k-points) on 16 vCPUs (AMD EPYC), summing to 70 s.", "BoltzTraP2, band interpolation and Boltzmann transport (18 atoms, 8 bands, 670 irreducible k-points): 17 s on 4 vCPUs (AMD EPYC).", "Together these used 21 vCPU-minutes."]}}